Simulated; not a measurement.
{"formula": "Cr3PdP4", "space_group": "Pm", "property": "plasma frequency and Fermi velocity", "method": {"name": "r²SCAN", "program": "The DFT code and BoltzTraP2 26.3.1", "known_error": "In our tests on 28 metals, its plasma frequencies missed the measured ones by 13% in the median and were mostly too high, most of all in the magnets Fe and FeSn, at 1.7 and 2.6 times the measured."}, "notes": ["BoltzTraP2 interpolated the bands from 480 irreducible k-points. The sums over the Fermi surface are at 300 K, without spin–orbit coupling. The plasma frequency is Drude's, unscreened. All electrons are taken to have one mean free path λ, which isn't calculated. Correlations that make electrons heavier are left out.", "These are the figures of the magnetic order that is given, and can change much with that order.", "The remaining notes are on the crystal's structure and ground state.", "r²SCAN puts the magnetic metals Cr, Fe and Co too low in energy beside many of their compounds, so one that has been made can seem unstable, most of all where that element is among its competing phases.", "r²SCAN can give a metal moments that are too large, or that the real one lacks, and can choose the wrong order."], "caution": "The crystal's structure or ground state is in some doubt; see the notes after the results.", "structure": {"cell": {"a": 5.387, "b": 3.445, "c": 6.035, "beta": 90.18}, "sites": [["Cr", "1a", 0, 0, 0], ["Cr", "1a", 0.4983, 0, 0.9256], ["Cr", "1b", 0.5167, 0.5, 0.5219], ["Pd", "1b", 0.0154, 0.5, 0.4125], ["P", "1a", 0.3245, 0, 0.2883], ["P", "1a", 0.7933, 0, 0.6457], ["P", "1b", 0.2199, 0.5, 0.8029], ["P", "1b", 0.686, 0.5, 0.1387]], "relaxed_in": "r²SCAN", "starting_structure": "a guess, made by putting other elements into another crystal's structure, and relaxing or resizing it with learned potentials"}, "values": {"plasma_frequency_eV": 2.63, "rms_fermi_velocity_1e5_m_per_s": 2.55, "resistivity_times_mean_free_path_1e-16_ohm_m2": 20.1, "lowest_plasma_frequency_eV": 2.24, "highest_plasma_frequency_eV": 2.88, "resistivity_times_mean_free_path_along_best_axis_1e-16_ohm_m2": 15.8, "resistivity_times_mean_free_path_along_worst_axis_1e-16_ohm_m2": 26.8, "spin_polarisation_of_current_percent": -15}, "ground_state": {"method": "r²SCAN", "program": "dft", "energy_above_hull_meV_per_atom": 80, "magnetic_order": "ferrimagnetic", "kind_of_order_is_decided_in_this_method": false}, "notes_on_the_results": {"notes": ["The plasma frequency is 2.88 eV along b, 2.73 along a and 2.24 along c, with a root mean square of 2.63.", "The resistivity times λ is 15.8 × 10⁻¹⁶ Ω m² along b, 20.7 at 2° from the normal to the bc plane and 26.8 at 2° from c, with a harmonic mean of 20.1.", "The mean plasma frequency is 1.72 eV for the majority spin and 1.99 eV for the minority spin, which add in squares. In these sums the two spins have 0.33 and 0.24 states per eV and atom, with root-mean-square velocities of 2.20 and 2.96 × 10⁵ m/s. With one relaxation time, the current's spin polarisation is 15%, in favour of the minority spin.", "The remaining notes are on the crystal's structure and ground state.", "The magnetic order is undecided, since the lowest states are too close to rank with confidence.", "Against the structure on which the magnetic orders were first compared, the lowest one's relaxation strains the crystal by up to 1.5% and shifts atoms by up to 0.06 Å."]}, "run_times": {"this_property": ["r²SCAN single point with band energies, 3 runs (8 atoms, 768 k-points, spin-polarised): from 32 s (bands at 320 k-points) to 39 s (bands at 480 k-points) on 16 vCPUs (AMD EPYC), summing to 1.8 min.", "BoltzTraP2, band interpolation and Boltzmann transport, 2 runs (8 atoms): 5 s (7 bands, 186 irreducible k-points) and 5 s (8 bands, 480 irreducible k-points) on 4 vCPUs (AMD EPYC).", "Together these used 29 vCPU-minutes."]}}